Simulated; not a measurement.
{"formula": "SrGa2Al3", "space_group": "C2/m", "property": "plasma frequency and Fermi velocity", "method": {"name": "r²SCAN", "program": "The DFT code and BoltzTraP2 26.3.1", "known_error": "In our tests on 28 metals, its plasma frequencies missed the measured ones by 13% in the median and were mostly too high, most of all in the magnets Fe and FeSn, at 1.7 and 2.6 times the measured."}, "notes": ["BoltzTraP2 interpolated the bands from 14288 irreducible k-points. The sums over the Fermi surface are at 300 K, without spin–orbit coupling. The plasma frequency is Drude's, unscreened. All electrons are taken to have one mean free path λ, which isn't calculated. Correlations that make electrons heavier are left out."], "values": {"plasma_frequency_eV": 4.46, "rms_fermi_velocity_1e5_m_per_s": 6.89, "resistivity_times_mean_free_path_1e-16_ohm_m2": 19.4, "lowest_plasma_frequency_eV": 2.0, "highest_plasma_frequency_eV": 5.94, "resistivity_times_mean_free_path_along_best_axis_1e-16_ohm_m2": 12.1, "resistivity_times_mean_free_path_along_worst_axis_1e-16_ohm_m2": 64.4}, "structure": {"cell": {"a": 16.345, "b": 4.238, "c": 7.985, "beta": 115.84}, "sites": [["Sr", "4i", 0.1497, 0, 0.0609], ["Ga", "4i", 0.1959, 0, 0.6877], ["Ga", "4i", 0.4811, 0, 0.8302], ["Al", "4i", 0.0425, 0, 0.3831], ["Al", "4i", 0.3166, 0, 0.5503], ["Al", "4i", 0.4167, 0, 0.3411]], "relaxed_in": "r²SCAN", "starting_structure": "a calculated one from the Alexandria database"}, "ground_state": {"method": "r²SCAN", "program": "dft", "energy_above_hull_meV_per_atom": 77, "magnetic_order": "none"}, "notes_on_the_results": {"notes": ["The plasma frequency is 5.94 eV along b, 4.51 at 13° from a and 2.00 at 13° from the normal to the ab plane, with a root mean square of 4.46. On their own k-mesh, these sums have 0.33 states per eV and atom at the Fermi level.", "The resistivity times λ is 12.1 × 10⁻¹⁶ Ω m² along b, 17.8 at 17° from a and 64.4 at 17° from the normal to the ab plane, with a harmonic mean of 19.4."]}, "run_times": {"this_property": ["r²SCAN single point with band energies, 19 runs (12 atoms, 200 k-points): from 9 s (bands at 95 k-points) to 49 s (bands at 1,897 k-points) on 16 vCPUs (AMD EPYC), summing to 9.0 min.", "BoltzTraP2, band interpolation and Boltzmann transport, 4 runs (12 atoms, 6 bands): from 5 s (95 irreducible k-points) to 23 s (1,897 irreducible k-points) on 4 vCPUs (AMD EPYC), summing to 42 s.", "BoltzTraP2, band interpolation and Boltzmann transport, 2 runs (12 atoms, 6 bands): 58 s (5,096 irreducible k-points) and 11 min (14,288 irreducible k-points) on 32 vCPUs.", "Together these used 8.6 vCPU-hours."]}}